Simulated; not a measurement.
{"property": "adsorption energy", "adsorbate": "SiH4", "adsorbate_name": "silane", "adsorbate_formula": "H4Si", "surface": "a free monolayer of MoS₂", "series": ["Adsorption of the hydrides of Si, P, S and Cl on a free monolayer of MoS₂, changing the element", "Adsorption of the chlorosilanes on a free monolayer of MoS₂, changing the number of Cl", "Adsorption of the methylsilanes on a free monolayer of MoS₂, changing the number of methyl groups", "Adsorption of the dimethylaminosilanes on a free monolayer of MoS₂, changing the number of amino groups", "Adsorption of SiHx on a free monolayer of MoS₂, changing the number of H", "Adsorption of the compounds SiX4 on a free monolayer of MoS₂, changing the ligands", "Adsorption of the compounds MH4 on a free monolayer of MoS₂, changing the central atom M", "Adsorption of SiH4 on layered materials, changing the material"], "definition": "The energy of the slab with one adsorbate, less those of the relaxed clean slab and the free adsorbate, so that a negative one means binding. It has no zero-point, thermal or spin–orbit term.", "method": "Plane-wave PAW DFT, with a dipole correction and Gaussian smearing of 0.01 eV, extrapolated to none. r²SCAN+rVV10 relaxed the slabs at a cutoff of 570 eV with a shifted 2×2 mesh. rev-vdW-DF2, RPBE-D3, HSE06-D3 and ωB97M-V are self-consistent single points on those structures, at 510 eV (570 for ωB97M-V). D3 is the dftd3 library's, with zero damping for RPBE and Becke–Johnson damping for HSE06. The free adsorbate is in a box, at Γ. The DFT code's cutoffs are the middle of a smooth edge, and its single points have its search for lower electronic states. The slab's runs have no spin, and that with the adsorbate was tested for a magnetic state.", "slab": "The sheet has the bulk crystal's lattice, and one atom is held so that it can't drift. Its cell has 32 S and 16 Mo, and one adsorbate on one side, which is 0.72 per nm².", "search": "The learned potential PET-MAD with D3 and another learned potential proposed poses from 208 starts and 68 further moves. DFT took a few steps in 10 trials, and went on to relax 4. The search was for the whole molecule, and didn't look for its reactions, whose products may lie much lower. Starts were put in contact, so a barrier may lie between the gas and a structure here.", "known_errors": "Against 9 measured energies of hydrocarbons, N₂ and CO on graphite or graphene, r²SCAN+rVV10 passed our check. It missed them by 0.01 eV on average (3% of their mean), and changes between like cases by 0.02 eV (7%). The other methods' errors in the energies were 6% in rev-vdW-DF2 and 6% in RPBE-D3. None of those adsorbates had Si, so this case counts as unchecked. In 76 adsorptions of molecules on silicon and, less often, its oxide and nitride, mostly weak ones, the mean differences from our values corrected to CCSD(T) were 8% (0.05 eV) for r²SCAN+rVV10, 10% for rev-vdW-DF2, 12% for ωB97M-V, 15% for RPBE-D3 and 17% for HSE06-D3. In 70 random cases, two searches that were at least as thorough as this one differed by over 0.05 eV in five (by up to 1.2 eV, or about 50%), and in a sixth only one of them found a minimum with the molecule whole. So a lower structure is missed in a few per cent or more. In 25 cases, 1.3 to 2 times the area moved the energy by 0.02 eV on average (1%), and 0.19 at most. In 27 cases on nine crystalline faces, a slab half as thick again moved it by 0.01 eV on average (1%) and 0.08 at most, but on rutile TiO₂(110) the thickness moved it by up to 0.3 eV (12%).", "adsorption_energy_eV": {"r²SCAN+rVV10": -0.18, "rev-vdW-DF2": -0.19, "RPBE-D3": -0.22, "HSE06-D3": -0.31, "ωB97M-V": -0.23}, "agreement": "The 5 functionals agree on the sign. They span 0.13 eV, or 72% of r²SCAN+rVV10's value.", "in_r²SCAN+rVV10": {"geometry": {"about": "A bond here is a distance within 0.4 Å of the sum of two covalent radii, or 0.3 Å with H.", "binding": "No atom of it is within bonding distance of the surface, and it has no ordinary hydrogen bond.", "pair_that_comes_nearest_to_a_bond_ang": {"adsorbate Si to surface S": 3.46}, "height_of_its_lowest_Si_over_the_outermost_S_ang": 3.44, "its_most_changed_bonds_free_and_adsorbed_ang": {"Si–H": [[1.481, 1.483], [1.481, 1.483], [1.481, 1.483], [1.481, 1.483]]}, "largest_move_in_the_slab_but_for_H_ang": {"S": 0.01}, "shortest_distance_to_its_periodic_images_ang": 10.27}, "parts_of_the_energy_eV": {"straining_the_slab": 0.0, "straining_the_adsorbate": 0.0, "joining_the_two_in_those_shapes": -0.18}, "rVV10's_term_within_the_whole_eV": -0.13, "bader_charges_e": {"net_on_the_adsorbate's_atoms": 0.0}, "dipole_of_the_free_adsorbate_debye": 0.0, "shift_of_the_vacuum_level_on_adsorption_eV": 0.0, "vibrations": {"about": "Harmonic and unscaled. The slab is fixed. Modes against the surface are rough, and those under 100 cm⁻¹ aren't listed.", "free_per_cm": [2243, 2243, 2242, 2233, 977, 977, 908, 907, 907], "adsorbed_per_cm": [2231, 2230, 2229, 2221, 971, 971, 901, 901, 896, 188, 187], "change_of_zero_point_energy_on_adsorption_eV": 0.03}, "structure": {"about": "In Å, from the slab's nearest atom, with z along the outward normal.", "cell_ang": [[12.693, 0.0, 0.0], [-6.346, 10.992, 0.0], [0.0, 0.0, 20.0]], "adsorbate": ["Si 0.02 -0.05 3.46", "H -1.18 0.69 2.98", "H -0.02 -1.44 2.94", "H 0.03 -0.08 4.94", "H 1.24 0.63 2.96"], "nearest_atoms_of_the_slab": ["S 0.00 0.00 0.00", "S -1.58 -2.75 0.01", "S 3.17 0.00 0.01", "S 1.59 -2.75 0.01", "S -1.59 2.75 0.01", "S -3.17 0.00 0.01", "S 1.59 2.75 0.01", "Mo 0.00 -1.83 -1.55", "Mo 1.59 0.92 -1.55", "Mo -1.59 0.92 -1.55"]}}, "orbital_levels_from_the_vacuum_eV": {"about": "A thin slab's edges differ from a thick crystal's, and may be those of either face. An empty level within 1.2 eV of the vacuum is left out.", "r²SCAN+rVV10": {"clean_slab_over_the_whole_zone": {"highest_filled": -6.16, "lowest_empty": -4.4}, "free_adsorbate": {"highest_filled": -8.83}, "clean_slab_on_the_mesh": {"highest_filled": -6.19, "lowest_empty": -4.34}, "with_the_adsorbate_on_the_mesh": {"highest_filled": -6.18, "lowest_empty": -4.33, "shares_of_those_on_the_adsorbate": [0.01, 0.0]}}, "HSE06": {"clean_slab_over_the_whole_zone": {"highest_filled": -6.38, "lowest_empty": -4.23}, "free_adsorbate": {"highest_filled": -9.45}, "clean_slab_on_the_mesh": {"highest_filled": -6.44, "lowest_empty": -4.16}, "with_the_adsorbate_on_the_mesh": {"highest_filled": -6.45, "lowest_empty": -4.17, "shares_of_those_on_the_adsorbate": [0.0, 0.0]}}}, "runs_below": "They are those on the slab with its adsorbate, and any that ran out of memory. The references' had like inputs, and are left out with their warnings. The first steps were stopped after six on purpose, which the DFT code can call a failure.", "run_times": ["relaxations with a learned potential, and not DFT, 2 runs (53 atoms): 1 to 12 s each on one shared H100.", "anneals by molecular dynamics, and relaxations with a learned potential, and not DFT (53 atoms): 22 s on one shared H100.", "search for poses with the learned potential PET-MAD-S 1.6.0 and D3 (53 atoms): 337 s on 16 vCPUs (Intel Xeon).", "r²SCAN+rVV10 first steps from several poses in the DFT code, 3 runs (53 atoms): 137 to 266 s each on 8 vCPUs (AMD EPYC).", "r²SCAN+rVV10 relaxation, 2 runs (53 atoms): 28 s each on 8 vCPUs (AMD EPYC).", "r²SCAN+rVV10 forces at displaced structures, for vibrations, in the DFT code (53 atoms): 792 s on 8 vCPUs (AMD EPYC).", "r²SCAN+rVV10 single point, 2 runs (53 atoms): 268 to 296 s each on 8 vCPUs (AMD EPYC).", "rev-vdW-DF2 and RPBE single points (53 atoms): 35 s on 8 vCPUs (AMD EPYC).", "HSE06 single point (53 atoms): 19 s on one H100.", "ωB97M-V single point (53 atoms): 30 s on one H200."]}